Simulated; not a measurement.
{"formula": "BaPr2MnS5", "space_group": "I4/mcm", "property": "electronic permittivity and Born charges", "method": {"name": "HSE06 perturbation theory, with the ions held, on the structure from r²SCAN, in its magnetic order", "program": "our DFT code", "known_error": "In our tests of HSE06 on 15 magnetic insulators, beside four in which it gave no value or didn't finish, the electronic permittivity was typically 6% from the measured one, and no crystal's mean error was much over 10%, except in two compounds of Eu, whose values were 20 and 51% too high, but no tested crystal had 4f in the core."}, "notes": ["The structure's stability wasn't tested in HSE06.", "The remaining notes are on the crystal's structure and ground state.", "Pr is calculated as trivalent, with its 4f electrons held in the core, so their moment and levels are left out. Its PAW file is pslibrary's, regenerated with an added f projector that was set by agreement with VASP.", "r²SCAN can choose the wrong magnetic order, or give one to a crystal that really has none."], "caution": "Some of these results are doubtful; see the notes after them.", "structure": {"cell": {"a": 7.963, "c": 13.801}, "sites": [["Ba", "4a", 0, 0, 0.25], ["Pr", "8h", 0.1618, 0.6618, 0], ["Mn", "4b", 0, 0.5, 0.25], ["S", "4c", 0, 0, 0], ["S", "16l", 0.1508, 0.6508, 0.3659]], "relaxed_in": "r²SCAN", "starting_structure": "a measured one from the Crystallography Open Database"}, "values": {"electronic_permittivity": null, "refractive_index": null, "principal_refractive_indices": null, "birefringence": null, "reflectance_below_the_gap": null, "electronic_polarisability_Å3_per_formula_unit": null, "electronic_permittivity_tensor": null, "born_charges_e": null}, "ground_state": {"method": "r²SCAN", "program": "our DFT code", "energy_above_hull_meV_per_atom": 0, "magnetic_order_without_4f_moments": "antiferromagnetic"}, "notes_on_the_results": {"notes": ["The numbers that follow are only as calculated, and are too unsure to count as results. The response to a field didn't converge with the k-points of our usual mesh, and a run on a finer one gave no result.", "Electronic permittivity ε∞, with the ions held: 6.13 in the plane of a and b and 6.08 along c, with a mean of 6.11. Well below the gap and above the vibrations, the mean gives a refractive index of 2.472, and the birefringence is 0.011, with the lower index for a field along c.", "Born charges in e, as means over directions: Ba +2.90 (principal values +2.71, +2.71 and +3.28), Pr +4.06 (principal values +3.40, +4.17 and +4.61), Mn +1.94 (principal values +1.44, +1.44 and +2.96), S1 −2.78 (principal values −3.25, −3.25 and −1.85), S2 −2.55 (principal values −3.13, −2.36 and −2.15).", "Where the gap without exact exchange is narrow or closed, as it is here, HSE06's electronic permittivity can be far off.", "The remaining notes are on the crystal's structure and ground state.", "Without a U, the gap in r²SCAN of a compound with moments on an open d shell can be several times too narrow."]}, "run_times": {"this_property": ["Our DFT code, HSE06 single point (18 atoms, 16 k-points, spin-polarised): 2.7 min on 16 vCPUs (AMD EPYC).", "Our DFT code, HSE06 DFPT permittivity and Born charges with their ground state (18 atoms, 16 k-points, spin-polarised): 13 min on 32 vCPUs (AMD EPYC).", "Our DFT code, PBEsol+U single point, 2 runs (18 atoms, spin-polarised): 38 s (3×3×3 k-mesh) and 60 s (5×5×5 k-mesh) on 4 vCPUs (AMD EPYC).", "Our DFT code, PBEsol+U single point with band energies, 3 runs (18 atoms, 5×5×5 k-mesh, spin-polarised): from 28 s (bands at 23 k-points) to 31 s (bands at 41 k-points) on 16 vCPUs (AMD EPYC), summing to 89 s.", "Our DFT code, HSE06 DFPT permittivity and Born charges with their ground state, unfinished (18 atoms, 75 k-points, spin-polarised): 10 h on 32 vCPUs (AMD EPYC).", "Together these used 328 vCPU-hours."]}}